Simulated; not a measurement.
{"series": "Mo(CH2CHCHCH2)3* + O* → Mo(CH2CHCHCH2)2(CH2CHCCH2)* + OH* on Mo(110)", "what_changes": "the layer that covers the face", "about": "These values are gathered from the members' own records, and the series may have further members that aren't given here. A pair of members is compared in the methods that have both. The methods disagree on it if two put it in opposite orders, each by more than any stated margin, and it's otherwise too close to tell if one is within that margin. Signs are counted likewise. A percentage is null where the mean size is within the margin. Agreement between methods doesn't show that they're right.", "quantities": [{"quantity": "the top above the reactants, in eV", "methods_and_checks": ["Plane-wave PAW DFT. rev-vdW-DF2 made the structures and vibrations, from starts that learned potentials proposed, and r²SCAN+rVV10, optB88-vdW and RPBE are single points on those structures. optB88-vdW is close kin to rev-vdW-DF2, so their agreement shows little. RPBE has no dispersion, so it binds large fragments too weakly, to the slab and to each other. A star marks what is adsorbed. Energies are electronic, with no zero-point energy unless they say so. PET-MAD ran with D3 dispersion. A covered cell keeps its whole layer, and no barrier to getting through that is counted. Against 15 barriers of small molecules on Ru, Rh, Ir and NiAl, derived from measurements (three are those of functionals that match molecular beams, one of them RPBE), the mean absolute error was 0.41 eV (46% of the mean size) in rev-vdW-DF2, 0.50 (55%) in r²SCAN+rVV10, 0.35 (39%) in optB88-vdW and 0.16 (18%) in RPBE. On average rev-vdW-DF2 put the 7 from the gas 0.56 eV (77%) too low, the 5 splittings on the surface 0.29 eV (31%) too low and the 3 recombinations 0.28 eV (22%) too high. In rev-vdW-DF2, 29 differences between them of over 0.2 eV (0.87 on average) were 58% off, and 86% had the right sign. So rev-vdW-DF2 missed our pass mark (0.2 eV and 25%, with differences under 50% off and 85% right in sign). RPBE met it. Trends between faces are barely tested. No measured case had a halogen, a precursor or a large ligand, or was on Mo or a silicide. That check is of clean faces. Among spectators only two values were checked, water's binding among O on Ru and CO's barrier to burning among O on Rh (with 0.44 of a layer, against the measured 0.5), and the mean absolute error was 0.18 eV (20% of the mean size) in rev-vdW-DF2, 0.33 (37%) in r²SCAN+rVV10, 0.18 (21%) in optB88-vdW and 0.27 (30%) in RPBE. These are too few for a pass."], "members": [{"member": "none", "rev-vdW-DF2": 2.7, "r²SCAN+rVV10": 2.81, "optB88-vdW": 2.71, "RPBE": 2.73}, {"member": "O*, 16 in the cell, or 9.1 a nm²", "note": "Its own record lists doubts.", "rev-vdW-DF2": 1.41, "r²SCAN+rVV10": 1.61, "optB88-vdW": 1.36, "RPBE": 0.92}], "agreement": {"margin": 0.05, "all methods but RPBE": {"on_each_member's_sign": {"agree": 2, "disagree": 0}, "on_each_pair's_order": {"agree": 1, "disagree": 0}}, "all methods": {"on_each_member's_sign": {"agree": 2, "disagree": 0}, "on_each_pair's_order": {"agree": 1, "disagree": 0}}, "r²SCAN+rVV10 against rev-vdW-DF2": {"on_each_member's_sign": {"agree": 2, "disagree": 0}, "on_each_pair's_order": {"agree": 1, "disagree": 0}, "mean_difference": 0.155, "mean_absolute_difference_as_percent_of_the_mean_size": 7.5, "mean_absolute_difference_in_changes_between_members_as_percent_of_their_mean_size": 7.0}, "optB88-vdW against rev-vdW-DF2": {"on_each_member's_sign": {"agree": 2, "disagree": 0}, "on_each_pair's_order": {"agree": 1, "disagree": 0}, "mean_difference": -0.02, "mean_absolute_difference_as_percent_of_the_mean_size": 1.5, "mean_absolute_difference_in_changes_between_members_as_percent_of_their_mean_size": 4.7}, "RPBE against rev-vdW-DF2": {"on_each_member's_sign": {"agree": 2, "disagree": 0}, "on_each_pair's_order": {"agree": 1, "disagree": 0}, "mean_difference": -0.23, "mean_absolute_difference_as_percent_of_the_mean_size": 12.7, "mean_absolute_difference_in_changes_between_members_as_percent_of_their_mean_size": 40.3}}}]}